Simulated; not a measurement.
{"formula": "TlMnCrO6", "space_group": "C2", "property": "magnetic ground state among collinear orders", "method": {"name": "r²SCAN+U (U = 1.7 eV on Mn and 1 eV on Cr)", "program": "dft", "known_error": "On oxides and halides with a U in our tests, it told rightly whether a magnet has a net moment or is an antiferromagnet in 158 of 184, missed measured ordered moments by 0.3 μB on average, and gave an order to 10 of 11 that really have none. Its competing phases and elements may have used any of our builds. Put on one zero, their energies agreed within 0.13 meV per atom in nine of ten, but about one magnetic run in fifty ended in another state."}, "notes": ["The moments are spins alone, and a site's is that within a sphere whose radius is about 0.4 of its atom's shortest bond.", "A label such as O1 counts that element's sites, in the structure's order.", "The values with spin–orbit coupling rest on a further run, with no atom moved and the spins started along c. All the others leave it out.", "In our tests on oxides, the gap in r²SCAN with a U missed measured ones by 0.5 eV on average, and was about as often too wide as too narrow."], "caution": "Some of these results are doubtful; see the notes after them.", "structure": {"cell": {"a": 4.923, "b": 8.605, "c": 4.692, "beta": 91.11}, "sites": [["Tl", "2a", 0, 0, 0], ["Mn", "2b", 0, 0.6631, 0.5], ["Cr", "2b", 0, 0.3354, 0.5], ["O", "4c", 0.1257, 0.4951, 0.2817], ["O", "4c", 0.1831, 0.1827, 0.2776], ["O", "4c", 0.1903, 0.8114, 0.2836]], "relaxed_in": "r²SCAN+U (U = 1.7 eV on Mn and 1 eV on Cr)", "starting_structure": "a calculated one from the Alexandria database"}, "values": {"magnetic_order": "ferromagnetic", "kind_of_order_is_decided_in_this_method": true, "net_moment_μB_per_formula_unit": 4.0, "magnetisation_T": 0.47, "site_moments_μB": {"Mn": 2.58, "Cr": 1.2, "O1": -0.1, "O2": -0.04, "O3": -0.1}, "with_spin_orbit": {"sizes_of_spin_moments_μB": {"Mn": 2.58, "Cr": 1.2}, "net_spin_moment_μB_per_formula_unit": 4.0}, "without_it_on_the_same_k_points": {"sizes_of_spin_moments_μB": {"Mn": 2.58, "Cr": 1.2}, "net_spin_moment_μB_per_formula_unit": 4.0}, "list_of_orders": [{"order": "parallel spins", "energy_meV_per_magnetic_atom": 0}, {"order": "spins opposed in none of the Cr–Mn pairs at 2.82 Å, none at 2.87 Å and half of the Mn–Mn pairs at 4.69 Å", "energy_meV_per_magnetic_atom": 4.6}, {"order": "spins opposed in none of the Cr–Mn pairs at 2.82 Å, none at 2.87 Å and all of the Mn–Mn pairs at 4.69 Å", "energy_meV_per_magnetic_atom": 8.9}, {"order": "spins opposed in all of the Cr–Mn pairs at 2.82 Å, none at 2.87 Å and none of the Mn–Mn pairs at 4.69 Å", "energy_meV_per_magnetic_atom": 41}, {"order": "Cr opposed to Mn (spins opposed in all of the Cr–Mn pairs at 2.82 Å, all at 2.87 Å and none of the Mn–Mn pairs at 4.69 Å)", "energy_meV_per_magnetic_atom": 44}]}, "ground_state": {"method": "r²SCAN+U", "program": "dft", "energy_above_hull_meV_per_atom": 75}, "notes_on_the_results": {"notes": ["By their coarse meshes of k-points, the list's energies can be several meV off.", "This is the lowest state found from 19 collinear starts. The list's distances and energies, per Mn or Cr atom, are from rougher runs with fewer k-points, on the structure relaxed from parallel spins. With the two compared states relaxed and with the full k-points, the best other state of short period (spins opposed in none of the Cr–Mn pairs at 2.82 Å, none at 2.87 Å and all of Mn–Mn at 4.69 Å) lies 8.8 meV per Mn or Cr atom higher. An order that turns over less often, as with two layers up and two down, or unevenly, as with one spin in four, lies closer to parallel spins, at +4.5 meV per Mn or Cr atom with the full k-points, but isn't counted as the best other state. The list leaves out further states, from +35 up.", "The electrons with a U may settle in several states, and this is the lowest that a search found in this cell."]}}